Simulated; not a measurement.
{"formula": "PbCuPdF6", "space_group": "C2", "property": "electric field gradients and quadrupole couplings", "method": {"name": "r²SCAN+U (U = 3 eV on Cu)", "program": "dft", "known_error": "In our tests on 74 crystals, none a known magnet or with a U, 83 quadrupole couplings lay typically 10% from the measured ones, but small ones can be far off, and in four salts with nearly degenerate d orbitals Fe's Mössbauer splittings were mostly 1.6 to 3 times too large."}, "notes": ["The gradients are for atoms at rest. Vzz is the tensor's principal value of largest size. A coupling is the size of eQVzz/h, for the isotope's tabulated quadrupole moment Q (Stone, IAEA, INDC(NDS)-0833, 2021). A site's number counts its element's sites in the structure's order.", "Spin–orbit coupling is left out, which can move the gradients at and beside Pb. In our tests it moved some heavy elements' by next to nothing, and Bi's in Bi₂Se₃ by over half.", "We haven't compared a gradient at Pb with measurement, so the known error doesn't cover it.", "The gradients are those of the magnetic state, whose order, uneven filling of the orbitals or slight distortion can give a site a gradient or an asymmetry that the structure's symmetry forbids. Where it makes a site's atoms differ, the largest is given. An NQR line leaves out the hyperfine field of that order, which would split it.", "The remaining notes are on the crystal's structure and ground state.", "In our tests on five chlorides and bromides, the gap in r²SCAN with a U was up to 1.5 eV too narrow. We have tested no fluoride, whose gap may be several eV too narrow.", "r²SCAN+U can choose the wrong magnetic order, or give one to a crystal that really has none.", "Where Cu is beyond divalent, the gap and the moments can be false: r²SCAN with a U gave both to LaCuO₃, whose films are paramagnetic metals (Wang et al., arXiv:2504.07369, 2025)."], "caution": "The crystal's structure or ground state is in some doubt; see the notes after the results.", "structure": {"cell": {"a": 6.257, "b": 8.827, "c": 5.199, "beta": 97.61}, "sites": [["Pb", "2a", 0, 0, 0], ["Cu", "2b", 0, 0.3351, 0.5], ["Pd", "2b", 0, 0.6778, 0.5], ["F", "4c", 0.1193, 0.1938, 0.7481], ["F", "4c", 0.1468, 0.5045, 0.7036], ["F", "4c", 0.1798, 0.8346, 0.6904]], "relaxed_in": "r²SCAN+U (U = 3 eV on Cu)", "starting_structure": "a calculated one from the Alexandria database"}, "values": {"sites": {"Pb": {"Vzz_1e21_V_per_m2": 16.6, "asymmetry": 0.04}, "Cu": {"Vzz_1e21_V_per_m2": -23.4, "asymmetry": 0.03, "Vzz_axis": "at 86° to its shortest bond (to F)", "isotope": "63Cu", "quadrupole_coupling_size_MHz": 124, "highest_NQR_line_MHz": 62.3}, "Pd": {"Vzz_1e21_V_per_m2": null}, "F1": {"Vzz_1e21_V_per_m2": 10.6, "asymmetry": 0.34}, "F2": {"Vzz_1e21_V_per_m2": -10.8, "asymmetry": 0.64}, "F3": {"Vzz_1e21_V_per_m2": 14.2, "asymmetry": 0.43}}}, "ground_state": {"method": "r²SCAN+U", "program": "dft", "energy_above_hull_meV_per_atom": 80, "magnetic_order": "ferromagnetic", "kind_of_order_is_decided_in_this_method": false}, "notes_on_the_results": {"notes": ["In 10²¹ V/m², Vzz comes out as −35.9 (asymmetry 0.08) at Pd. That isn't given as a value, since it's what is left of large parts that cancel, on which our codes have disagreed.", "By Löwdin's projections, Cu's d orbitals hold 9.15 electrons, and dxy + dx²−y² − (dxz + dyz)/2 − dz² is −0.78, with z along the axis of Vzz. These counts move charge from anions to cations, so they compare only between sites with like neighbours, and to about 0.03 electron. A positive imbalance makes Vzz more positive, but uneven p orbitals, which aren't counted, often outweigh it.", "The remaining notes are on the crystal's structure and ground state.", "The magnetic order is undecided, since the lowest states are too close to rank with confidence.", "The gap depends on the order: in r²SCAN+U and on the same k-points, another state, with opposed spins and no net moment, has a gap that is 0.11 eV wider.", "The electrons with a U may settle in several states, and this is the lowest that a search found in this cell."]}, "run_times": {"this_property": ["r²SCAN+U single point with electric field gradients (9 atoms, 288 k-points, spin-polarised): 56 s on 16 vCPUs (Intel Xeon).", "r²SCAN+U single point (9 atoms, 288 k-points, spin-polarised): 74 s on 16 vCPUs (Intel Xeon).", "Together these used 35 vCPU-minutes."]}}